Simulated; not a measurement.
{"about": "The threshold displacement energy is the least kinetic energy that one atom of a crystal has to be given for a defect to be left behind. It decides which ions and electrons damage the crystal in plasma etching, ion implantation and electron microscopy, and it depends strongly on the direction of the kick.", "case": "Ga, bonded to 4 N, in GaN (wurtzite structure), kicked in one direction (about 3° off the line of one of its bonds, away from that neighbour, 67° from pointing at a bonded neighbour)", "series": ["Displacing Ga, bonded to 4 N, in GaN (wurtzite structure), as the kick's direction (indexed in hexagonal axes) changes", "Displacing an atom A, bonded to 4 X, in crystals AX of the wurtzite structure, with the kick's direction fixed (about 3° off the line of one of its bonds, away from that neighbour, 67° from pointing at a bonded neighbour), as the crystal changes"], "method": "Born–Oppenheimer molecular dynamics in r²SCAN, in VASP (plane waves to 400 eV, the PAW files Ga_d_GW, N_GW_new, the Γ point alone, no spin, and Gaussian smearing of 0.1 eV), in a cell of 192 atoms at the lattice constants of r²SCAN. One atom of the relaxed crystal is given the kick, and our own velocity Verlet integrator moves the atoms on VASP's forces. Friction on the half of the atoms that lie farthest from the kick stands in for the rest of the crystal. A trajectory ends once every atom is back on a site of its own element, though not necessarily its first one, or once the damage has stopped changing. What is left is then relaxed, and counts as damage if an atom is still out of place and the cell lies over 0.5 eV above the perfect one. The kick is raised in strides of 20%, or more while no atom gets far, and the first stride that leaves damage is halved. Where an atom first went over 1.8 bonds and came back, at under two thirds of the threshold, the kicks 9.5% on either side are tried too.", "limits": "The nuclei are classical and start at rest, with no thermal or zero-point motion, which would blur the threshold. The electrons stay in their lowest state without spin, so excited states and doping play no part. The cell as a whole is neutral, though a vacancy and an interstitial in it can take opposite charges. Damage counts as lasting if it's still there at the end, however small the barrier to its healing, so much of it may not survive at room temperature. A stronger kick doesn't always leave more damage, and a narrow window of damage can be missed between the kicks that were tried, or below them.", "tests_of_the_method": "The cell's size, the friction and the rules for ending a trajectory were tested without DFT, on 180 thresholds in eight classical models of Si, diamond, SiC, GaN, CdTe, quartz and MgO, against longer runs in cells of about 4,000 atoms with no friction, and with the damage relaxed in both. Of the thresholds for any damage, 60% were the same and 86% within 20%, but 8% differed by over a factor of 1.5, and those for a vacancy and an interstitial did about as well. In the same models a search in steps of 9.5% found a lower window of damage in a tenth of the cases, a median 30% lower. The PAW files' errors at short range are from two free atoms' energy in r²SCAN, in VASP at 400 eV, less that with all electrons, in PySCF. Of 24 relaxed vacancy–interstitial pairs that were drawn at random (in Al2O3, AlN, GaAs, Ge, MgO, Si3N4, SiC, SiGe, SiO2), and run for 0.5 ps at about 250 K, 24 lasted. ", "lab_check": "In tetrahedral semiconductors this method passed its check against measurements. It sets r²SCAN's least threshold for a vacancy and an interstitial, over 10 to 16 directions, against one study's least threshold for each atom, as measured by irradiation with electrons: Si in Si, 10.4 against 12.9 eV (−19%, Loferski and Rappaport, Phys. Rev. 111, 432 (1958)); Ge in Ge, 9.52 against 14.5 eV (−34%, Loferski and Rappaport, Phys. Rev. 111, 432 (1958)); C in diamond, 31.1 against 35 eV (−11%, Phys. Rev. B 14, 3690 (1976)); C in SiC (3C), 18 against 21 eV (−14%, Limoge, C. R. Physique 9, 370 (2008)); As in GaAs, 10.4 against 10 eV (+4%, Barry et al., IEEE Trans. Nucl. Sci. 37, 1726 (1990)); P in InP, 10.4 against 8 eV (+30%, Massarani and Bourgoin, Phys. Rev. B 34, 2470 (1986)); Ga in GaN, 23.7 against 19 eV (+25%, IEEE Trans. Nucl. Sci. (2002)). The median error is 19%, against a pass mark of 25%. Of the 13 pairs whose measured values differ by a factor of 1.5 or more, 11 are in the right order, against a mark of 80%, and the error in their log ratios is 32% of those ratios' size, against a mark of 50%. Our rule for an empty site was changed after InP's first results had been seen. That is 7 of the 14 atoms that were planned, and the rest were left out for their cost and their little use in chips. Indium in InP wasn't among them, as its two measurements disagree (3 to 4 eV, and 6.7), but our 10.4 eV is at least 55% over both, and with 6.7 the pairs' order would just miss its mark. Our damage may be among any element and has to last only a picosecond or less, whereas a measurement is put down to one element, and sees only defects that last far longer.", "crystal_in_r²SCAN": {"name": "GaN (wurtzite structure)", "axes_in_which_directions_are_indexed_Å": {"a": [3.188, 0.0, 0.0], "b": [-1.594, 2.761, 0.0], "c": [0.0, 0.0, 5.192]}, "volume_per_atom_Å³": 11.42, "masses_Da": {"Ga": 69.72, "N": 14.01}, "shortest_distance_between_the_supercell's_images_Å": 14.1, "the_struck_atom's_bonds_Å": {"N": [1.95, 1.95, 1.95, 1.96]}, "the_struck_atom's_Bader_charge": 1.6, "mean_Bader_charges": {"Ga": 1.6, "N": -1.6}}, "direction": {"name": "about 3° off the line of one of its bonds, away from that neighbour, 67° from pointing at a bonded neighbour", "unit_vector": [0.798, 0.517, 0.31], "atoms_near_its_line": [{"element": "N", "ahead_Å": 0.6, "aside_Å": 1.85}, {"element": "N", "ahead_Å": 0.61, "aside_Å": 1.86}, {"element": "N", "ahead_Å": 0.75, "aside_Å": 1.8}, {"element": "Ga", "ahead_Å": 2.55, "aside_Å": 1.92}, {"element": "Ga", "ahead_Å": 2.7, "aside_Å": 1.7}, {"element": "N", "ahead_Å": 3.3, "aside_Å": 1.76}, {"element": "N", "ahead_Å": 3.31, "aside_Å": 1.75}, {"element": "Ga", "ahead_Å": 4.3, "aside_Å": 1.34}]}, "threshold_displacement_energy_in_r²SCAN": {"for_any_lasting_damage": {"eV": 23.7, "between_eV": [22.6, 24.8]}, "for_a_vacancy_and_an_interstitial": {"eV": 23.7, "between_eV": [22.6, 24.8]}, "about": "Each is the middle of the two kicks that it lies between. The second needs an empty site: one that is left over when as many sites as possible are each given an atom of their own, within 0.8 of their shortest bond, or 0.65 for an atom of another element that has a nearer site. The second is usually sought up to three times the first, or 153 eV. The first also counts switched bonds and swapped atoms, if they cost over 0.5 eV. Either counts damage among any of the crystal's elements, and not only the struck one."}, "kicks_tried_in_r²SCAN": [{"kick_eV": 11.9, "outcome": "no damage: the crystal healed", "farthest_move_of_the_struck_atom_Å": 2.18, "most_kinetic_energy_of_another_atom_eV": 2.9, "fs": 206, "steps": 70, "drift_in_energy_as_percent_of_the_kick": 0.5}, {"kick_eV": 14.3, "outcome": "no damage: the crystal healed", "farthest_move_of_the_struck_atom_Å": 2.43, "most_kinetic_energy_of_another_atom_eV": 3.0, "fs": 241, "steps": 83, "drift_in_energy_as_percent_of_the_kick": 0.3}, {"kick_eV": 17.2, "outcome": "no damage: the crystal healed", "farthest_move_of_the_struck_atom_Å": 2.71, "most_kinetic_energy_of_another_atom_eV": 2.2, "fs": 266, "steps": 91, "drift_in_energy_as_percent_of_the_kick": 0.3}, {"kick_eV": 20.6, "outcome": "no damage: the crystal healed", "farthest_move_of_the_struck_atom_Å": 3.0, "most_kinetic_energy_of_another_atom_eV": 3.9, "fs": 294, "steps": 109, "drift_in_energy_as_percent_of_the_kick": 0.3}, {"kick_eV": 22.6, "outcome": "no damage: the crystal healed", "farthest_move_of_the_struck_atom_Å": 3.17, "most_kinetic_energy_of_another_atom_eV": 2.6, "fs": 310, "steps": 106, "drift_in_energy_as_percent_of_the_kick": 0.1}, {"kick_eV": 24.8, "outcome": "damage (empty sites: 1 Ga; atoms between sites or sharing one: 2 Ga)", "farthest_move_of_the_struck_atom_Å": 4.19, "most_kinetic_energy_of_another_atom_eV": 3.5, "stored_energy_eV": 11.76, "fs": 569, "steps": 178, "drift_in_energy_as_percent_of_the_kick": 0.7}], "course_of_the_weakest_damaging_kick_in_r²SCAN": {"kick_eV": 24.8, "columns": ["fs", "the struck atom's distance from its site, Å", "its kinetic energy, eV", "the cell's potential energy, eV"], "rows": [[5.37, 0.44, 23.6, 1.18], [8.1, 0.66, 22.57, 2.16], [12.28, 0.98, 20.8, 3.77], [18.09, 1.41, 17.84, 6.37], [25.94, 1.92, 13.2, 9.85], [39.04, 2.6, 7.31, 12.86], [57.14, 3.15, 1.11, 16.29], [88.72, 3.39, 0.23, 19.56], [130.83, 3.39, 0.12, 19.28], [193.98, 3.61, 0.17, 17.84], [292.22, 3.87, 0.18, 16.13], [436.08, 4.17, 0.08, 15.84]], "highest_potential_energy": {"eV": 19.69, "as_percent_of_the_kick": 79, "fs": 95.7, "the_struck_atom's_distance_from_its_site_Å": 3.4}, "most_kinetic_energy_of_another_atom": {"element": "Ga", "eV": 3.48, "fs": 64.2}, "closest_approaches_Å": {"Ga–Ga": 1.92, "Ga–N": 1.69, "N–N": 2.72}, "error_of_the_PAW_files_for_two_free_atoms_that_close_as_percent_of_the_kick": {"Ga–Ga": 0.6, "Ga–N": 0.3}}, "what_it_leaves_in_r²SCAN": {"kick_eV": 24.8, "the_struck_atom_ends": "sharing a site of Ga with an atom of Ga, 3.9 Å from its start", "empty_sites": [{"element": "Ga", "from_the_struck_atom's_site_Å": 0.0}], "atoms_out_of_place": 2, "those_atoms": [{"atom": "the struck Ga (number 0)", "moved_Å": 3.87, "nearest_site": "Ga", "from_that_site_Å": 1.06, "from_the_nearest_empty_site_or_its_periodic_image_Å": 3.87, "shares_that_site_with_number": 21, "neighbours_Å": [["N", 1.83], ["N", 1.94], ["N", 1.99], ["N", 2.07], ["Ga", 2.45], ["Ga", 2.57], ["Ga", 2.66], ["Ga", 2.68]]}, {"atom": "another Ga (number 21)", "moved_Å": 1.6, "nearest_site": "Ga", "from_that_site_Å": 1.6, "from_the_nearest_empty_site_or_its_periodic_image_Å": 5.67, "shares_that_site_with_number": 0, "neighbours_Å": [["N", 1.85], ["N", 2.12], ["N", 2.17], ["N", 2.25], ["N", 2.25], ["Ga", 2.45], ["Ga", 2.5], ["Ga", 2.52]]}], "atoms_that_took_a_like_atom's_site": 0, "stored_energy_eV": 11.76, "stored_as_percent_of_the_kick": 47}, "energies_by_method": {"about": "Single points in VASP, without spin, on the r²SCAN structures from the kick of 24.8 eV, each less the perfect cell's energy in the same method. They show how far the methods agree on the energies behind the threshold, and aren't thresholds themselves.", "potential_energy_of_its_highest_frame": {"r²SCAN": {"eV": 19.69}, "PBEsol": {"eV": 18.41, "percent_over_r²SCAN": -6.5}, "RPBE": {"eV": 18.93, "percent_over_r²SCAN": -3.9}, "HSE06": {"eV": 19.76, "percent_over_r²SCAN": 0.3}, "with_other_settings": {"r²SCAN on four k-points": {"eV": 19.69, "percent_over_r²SCAN": 0.0}}, "the_methods_agree_on_its_sign": true}, "energy_stored_in_the_relaxed_damage": {"r²SCAN": {"eV": 11.76}, "PBEsol": {"eV": 11.09, "percent_over_r²SCAN": -5.7}, "RPBE": {"eV": 11.42, "percent_over_r²SCAN": -2.9}, "HSE06": {"eV": 11.72, "percent_over_r²SCAN": -0.3}, "with_other_settings": {"r²SCAN on four k-points": {"eV": 11.74, "percent_over_r²SCAN": -0.1}}, "the_methods_agree_on_its_sign": true}, "spin": "In r²SCAN, a start from parallel moments on the atoms around the damage finds no lower state with spin."}, "projectiles_from_r²SCAN's_threshold_for_any_damage": {"about": "The least energy with which each could hand a free atom of this element 23.7 eV, in one head-on collision. These aren't a real ion's thresholds: it loses energy on its way in and pushes on several atoms at once, but in a compound can hand on more by way of another element's atom.", "ions_eV": {"H": 422.0, "He": 115.0, "B": 51.0, "F": 35.2, "Ar": 25.6, "As": 23.7, "Xe": 26.2}, "electron_keV": 504.0}, "structures": {"about": "Lengths are in Å, positions are Cartesian, and atoms are counted from 0.", "primitive_cell": {"symbols": ["Ga", "Ga", "N", "N"], "cell": [[3.1878, 0.0, 0.0], [-1.5939, 2.7608, 0.0], [0.0, 0.0, 5.1916]], "positions": [[0.0, 1.8405, 0.0001], [1.5939, 0.9203, 2.5959], [0.0, 1.8405, 1.956], [1.5939, 0.9203, 4.5518]]}, "struck_atom_of_the_primitive_cell": 0, "supercell_in_primitive_vectors": [[3, 3, -2], [-3, -3, -2], [1, 5, 0]], "struck_atom_of_the_supercell": {"number": 0, "starts_at": [-3.187, -3.683, -10.383]}, "supercell_after_the_kick_of_24.8_eV": {"symbols": ["Ga", "Ga", "N", "N", "Ga", "Ga", "N", "N", "Ga", "Ga", "N", "N", "Ga", "Ga", "N", "N", "Ga", "Ga", "N", "N", "Ga", "Ga", "N", "N", "Ga", "Ga", "N", "N", "Ga", "Ga", "N", "N", "Ga", "Ga", "N", "N", "Ga", "Ga", "N", "N", "Ga", "Ga", "N", "N", "Ga", "Ga", "N", "N", "Ga", "Ga", "N", "N", "Ga", "Ga", "N", "N", "Ga", "Ga", "N", "N", "Ga", "Ga", "N", "N", "Ga", "Ga", "N", "N", "Ga", "Ga", "N", "N", "Ga", "Ga", "N", "N", "Ga", "Ga", "N", "N", "Ga", "Ga", "N", "N", "Ga", "Ga", "N", "N", "Ga", "Ga", "N", "N", "Ga", "Ga", "N", "N", "Ga", "Ga", "N", "N", "Ga", "Ga", "N", "N", "Ga", "Ga", "N", "N", "Ga", "Ga", "N", "N", "Ga", "Ga", "N", "N", "Ga", "Ga", "N", "N", "Ga", "Ga", "N", "N", "Ga", "Ga", "N", "N", "Ga", "Ga", "N", "N", "Ga", "Ga", "N", "N", "Ga", "Ga", "N", "N", "Ga", "Ga", "N", "N", "Ga", "Ga", "N", "N", "Ga", "Ga", "N", "N", "Ga", "Ga", "N", "N", "Ga", "Ga", "N", "N", "Ga", "Ga", "N", "N", "Ga", "Ga", "N", "N", "Ga", "Ga", "N", "N", "Ga", "Ga", "N", "N", "Ga", "Ga", "N", "N", "Ga", "Ga", "N", "N", "Ga", "Ga", "N", "N", "Ga", "Ga", "N", "N"], "cell": [[4.7818, 8.2823, -10.3832], [-4.7818, -8.2823, -10.3832], [-4.7818, 13.8038, 0.0]], "positions": [[-0.05, -2.04, -8.83], [-1.66, -4.6, -7.83], [-3.18, -3.65, -8.24], [-1.56, -4.61, -5.82], [-4.76, -0.96, -10.39], [-3.19, -1.87, -7.77], [-4.76, -0.91, -8.41], [-3.2, -1.81, -5.78], [-6.39, 1.84, -10.37], [-4.82, 0.91, -7.79], [-6.4, 1.85, -8.41], [-4.77, 0.92, -5.83], [-7.97, 4.61, -10.36], [-6.39, 3.69, -7.77], [-7.97, 4.61, -8.4], [-6.37, 3.68, -5.81], [-1.59, -0.93, -15.57], [-0.01, -1.86, -12.99], [-1.58, -0.93, -13.6], [0.01, -1.85, -10.89], [-1.71, -0.85, -10.53], [-0.02, -0.5, -6.92], [-1.52, -0.86, -8.37], [0.0, -1.79, -5.59], [-1.71, -0.97, -4.99], [0.01, -1.85, -2.55], [-1.61, -0.91, -3.11], [0.0, -1.84, -0.61], [-3.19, 1.84, -15.57], [-1.6, 0.93, -13.01], [-3.2, 1.84, -13.62], [-1.58, 1.0, -11.03], [-3.23, 1.86, -10.44], [-1.7, 1.08, -7.9], [-3.27, 1.89, -8.47], [-1.51, 0.85, -5.9], [-3.19, 1.83, -5.2], [-1.58, 0.96, -2.53], [-3.16, 1.84, -3.25], [-1.6, 0.9, -0.6], [-4.78, 4.6, -10.37], [-3.21, 3.73, -7.79], [-4.8, 4.61, -8.41], [-3.17, 3.66, -5.84], [-4.77, 4.59, -5.19], [-3.16, 3.69, -2.57], [-4.77, 4.59, -3.24], [-3.22, 3.69, -0.63], [-6.42, 7.38, -10.38], [-4.8, 6.46, -7.79], [-6.39, 7.35, -8.42], [-4.77, 6.43, -5.83], [0.0, 1.84, -15.57], [1.6, 0.94, -13.01], [0.0, 1.84, -13.61], [1.61, 0.97, -11.03], [0.01, 1.89, -10.43], [1.68, 1.07, -7.91], [0.0, 1.88, -8.46], [1.5, 0.83, -5.92], [0.0, 1.89, -5.15], [1.58, 0.94, -2.54], [0.0, 1.83, -3.24], [1.57, 0.91, -0.61], [0.01, 1.9, 0.02], [1.58, 0.93, 2.61], [-0.01, 1.84, 1.99], [1.6, 0.91, 4.58], [-1.59, 4.59, -15.58], [0.0, 3.7, -13.01], [-1.6, 4.61, -13.62], [0.01, 3.71, -11.04], [-1.59, 4.6, -10.4], [-0.01, 3.73, -7.79], [-1.6, 4.6, -8.44], [0.0, 3.68, -5.85], [-1.59, 4.61, -5.18], [0.02, 3.7, -2.52], [-1.59, 4.61, -3.25], [-0.13, 3.6, -0.68], [-3.2, 7.34, -15.58], [-1.62, 6.44, -12.97], [-3.21, 7.34, -13.63], [-1.59, 6.44, -11.02], [-3.19, 7.33, -10.39], [-1.6, 6.45, -7.79], [-3.19, 7.35, -8.44], [-1.59, 6.44, -5.85], [-3.18, 7.36, -5.2], [-1.58, 6.44, -2.59], [-3.18, 7.37, -3.24], [-1.6, 6.44, -0.64], [-4.78, 10.12, -15.57], [-3.17, 9.18, -13.01], [-4.78, 10.12, -13.62], [-3.1, 9.16, -11.07], [-4.8, 9.87, -10.56], [-3.17, 9.18, -7.8], [-4.78, 9.95, -8.55], [-3.18, 9.21, -5.85], [-4.78, 10.11, -5.2], [-3.19, 9.2, -2.59], [-4.77, 10.13, -3.24], [-3.19, 9.2, -0.63], [1.59, 4.59, -15.64], [3.19, 3.7, -13.0], [1.6, 4.61, -13.64], [3.2, 3.71, -11.04], [1.6, 4.62, -10.39], [3.2, 3.73, -7.79], [1.59, 4.61, -8.43], [3.17, 3.66, -5.85], [1.59, 4.61, -5.19], [3.14, 3.67, -2.59], [1.58, 4.6, -3.27], [3.24, 3.55, -0.75], [-0.03, 7.36, -15.55], [1.56, 6.43, -12.94], [-0.02, 7.37, -13.6], [1.59, 6.45, -11.0], [0.0, 7.37, -10.39], [1.59, 6.47, -7.8], [-0.01, 7.38, -8.43], [1.6, 6.44, -5.84], [0.0, 7.36, -5.2], [1.57, 6.41, -2.55], [-0.01, 7.36, -3.26], [1.57, 6.57, -0.68], [-1.59, 10.12, -15.58], [0.02, 9.21, -12.97], [-1.57, 10.12, -13.63], [0.02, 9.21, -11.02], [-1.57, 10.12, -10.39], [0.0, 9.22, -7.79], [-1.61, 10.15, -8.43], [0.0, 9.2, -5.84], [-1.58, 10.1, -5.17], [-0.01, 9.17, -2.58], [-1.6, 10.12, -3.22], [-0.03, 9.22, -0.63], [-3.19, 12.88, -15.56], [-1.57, 11.95, -13.0], [-3.19, 12.88, -13.57], [-1.58, 11.97, -11.03], [-3.11, 12.95, -10.5], [-1.62, 11.97, -7.75], [-3.27, 12.92, -8.4], [-1.6, 11.95, -5.8], [-3.09, 12.84, -5.0], [-1.56, 11.94, -2.54], [-3.16, 12.89, -3.12], [-1.59, 11.96, -0.6], [3.19, 7.37, -10.37], [4.78, 6.46, -7.78], [3.19, 7.36, -8.41], [4.79, 6.43, -5.82], [1.62, 10.14, -10.37], [3.19, 9.21, -7.78], [1.59, 10.13, -8.41], [3.18, 9.19, -5.81], [0.01, 12.88, -10.38], [1.6, 11.97, -7.79], [-0.04, 12.88, -8.42], [1.58, 11.96, -5.83], [0.01, 12.87, -5.18], [1.59, 11.97, -2.6], [-0.01, 12.88, -3.23], [1.59, 11.98, -0.65], [-1.58, 15.64, -15.58], [0.02, 14.72, -12.99], [-1.58, 15.65, -13.62], [0.01, 14.72, -11.03], [-1.55, 15.69, -10.44], [0.04, 14.72, -7.8], [-1.53, 15.69, -8.47], [-0.02, 14.71, -5.85], [-1.59, 15.63, -5.21], [-0.03, 14.73, -2.58], [-1.63, 15.61, -3.29], [0.0, 14.69, -0.63], [3.24, 12.87, -10.39], [4.82, 11.99, -7.83], [3.17, 12.89, -8.42], [4.76, 11.95, -5.81], [1.62, 15.64, -10.39], [3.21, 14.71, -7.8], [1.61, 15.65, -8.43], [3.18, 14.72, -5.83], [0.01, 18.41, -10.38], [1.58, 17.48, -7.78], [0.0, 18.42, -8.42], [1.59, 17.47, -5.82]]}}, "run_times": ["r²SCAN relaxation of the crystal's own cell in VASP (4 atoms): 282 s on 16 vCPUs (AMD EPYC).", "r²SCAN relaxation in VASP (192 atoms): 1,568 s on 32 vCPUs (AMD EPYC).", "a leg of a r²SCAN trajectory in VASP, 13 runs (192 atoms): 980 to 7,504 s each on 32 vCPUs (AMD EPYC, Intel Xeon).", "r²SCAN relaxation after a trajectory, in VASP (192 atoms): 2,793 s on 32 vCPUs (Intel Xeon).", "single points in VASP (r²SCAN, PBEsol, RPBE), 3 runs (192 atoms): 431 to 780 s each on 32 vCPUs (AMD EPYC, Intel Xeon).", "single point in VASP (r²SCAN), 4 runs (192 atoms): 577 to 1,922 s each on 32 vCPUs (AMD EPYC, Intel Xeon).", "single points in VASP (r²SCAN, HSE06), 3 runs (192 atoms): 3,842 to 4,651 s each on 32 vCPUs (AMD EPYC, Intel Xeon).", "r²SCAN single point in VASP, with Bader's charges by critic2 (192 atoms): 369 s on 32 vCPUs (AMD EPYC)."]}